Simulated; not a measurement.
{"formula": "CuInS2", "space_group": "I-42d", "property": "band gap under pressure", "method": {"name": "r²SCAN, from cells of slightly less and more volume with the shape and atoms relaxed, at 0 K", "program": "dft", "known_error": "In our tests of r²SCAN on nine mostly stiff crystals without moments, the gap's dE/d ln V was on average 1.0 eV from the measured one and its dE/dP 7 meV per GPa, though a soft crystal's error per GPa can be many times that."}, "notes": ["The remaining notes are on the crystal's structure and ground state.", "r²SCAN puts Cu's and Ag's filled d levels too high, so such a compound's gap is typically 0.6 to 1.1 eV too narrow, and can close."], "structure": {"cell": {"a": 5.521, "c": 11.132}, "sites": [["Cu", "4a", 0, 0, 0], ["In", "4b", 0, 0, 0.5], ["S", "8d", 0.2217, 0.25, 0.125]], "relaxed_in": "r²SCAN", "starting_structure": "a measured one from the Crystallography Open Database"}, "values": {"gap_slope_with_pressure_meV_per_GPa": 42.4, "gap_slope_with_log_volume_eV": -3.12, "least_direct_gap_slope_with_log_volume_eV": -3.12, "hydrostatic_bulk_modulus_GPa": 73.6}, "measured": ["The measured bulk modulus is 75 GPa, at room temperature (quoted by Elalfy et al., Materials, 2019).", "Crystals usually soften as they warm, so a modulus that is measured at room temperature tends to lie below the true one at 0 K.", "Measured: bulk modulus 71.1 GPa (chalcopyrite)."], "ground_state": {"method": "r²SCAN", "program": "dft", "energy_above_hull_meV_per_atom": 0, "band_gap_eV": 0.36, "magnetic_order": "none"}, "notes_on_the_results": {"notes": ["With 1% less and more volume (steps of 0.01 in ln V), and the shape and atoms relaxed, the pressure changes by +0.75 and −0.72 GPa, which is a bulk modulus of 73.6 GPa. Each 1% of volume changes a by 0.35% and c by 0.31%.", "The r²SCAN gap changes by +31 meV when squeezed and by −31 meV when stretched, so dE/d ln V is −3.12 eV and dE/dP is 42.4 meV per GPa.", "The gap stays direct, so the least direct gap has nearly the same slope."]}, "run_times": {"this_property": ["r²SCAN relaxation in a fixed cell, 5 runs (8 atoms, 245 k-points): from 22 s to 40 s (both of those: 3 steps) on 4 vCPUs (AMD EPYC), summing to 2.4 min.", "r²SCAN single point with band energies, 3 runs (8 atoms, 147 k-points, bands at 40 k-points): 11 to 20 s each on 4 vCPUs (AMD EPYC), summing to 43 s.", "Together these used 13 vCPU-minutes."]}}